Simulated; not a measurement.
{"formula": "LaB4", "space_group": "P4/mbm", "property": "relaxed structure and ground state", "method": {"name": "vdW-DF3-opt2", "program": "VASP 6.6.1", "in_general": "The crystal is relaxed with density functional theory in VASP, a plane-wave PAW code, using vdW-DF3-opt2, a nonlocal van der Waals functional, with spin. DFT starts from a learned potential's guess (PET-MAD or PET-OMat) where that lies near the starting structure, and from the starting structure too where the guess goes far. A few collinear magnetic orders are tried wherever a moment survives, and the relaxation keeps the starting symmetry unless such an order lowers it. All this is at 0 K, for perfectly ordered crystals, without zero-point energy, spin–orbit coupling or a Hubbard U. VASP gives the energies, forces and stresses, and our own optimiser moves the atoms and the cell, with the stress corrected for the finite cutoff."}, "structure": {"cell": {"a": 7.287, "c": 4.167}, "sites": [["La", "4g", 0.184, 0.684, 0], ["B", "4e", 0, 0, 0.2055], ["B", "4h", 0.4114, 0.9114, 0.5], ["B", "8j", 0.0389, 0.1738, 0.5]], "relaxed_in": "vdW-DF3-opt2", "starting_structure": "a measured one from the Crystallography Open Database", "before_relaxation": {"space_group": "P4/mbm", "cell": {"a": 7.324, "c": 4.181}, "sites": [["La", "4g", 0.1834, 0.6834, 0], ["B", "4e", 0, 0, 0.2088], ["B", "4h", 0.4116, 0.9116, 0.5], ["B", "8j", 0.0394, 0.1743, 0.5]]}}, "values": {"volume_Å3_per_atom": 11.06, "density_g_per_cm3": 5.47, "formation_energy_eV_per_atom": -0.595, "band_gap_eV": 0.0, "magnetic_order": "none"}, "measured": ["Measured at an unlisted temperature: a = 7.324 Å and c = 4.181 Å (Kato et al., Acta Crystallographica B, 1974; COD 2105437). The relaxed volume is 1.3% smaller. In the measured cell, the relaxed fractional coordinates put every atom within 0.02 Å of its measured place."], "notes_on_the_results": {"notes": ["Relaxed LaB₄: space group P4/mbm, 20 atoms in the primitive cell, 11.06 Å³ per atom, 5.47 g/cm³", "Neighbours: La has 18 B at 2.80 to 3.13 Å and 5 La (4 at 3.77 and 1 at 3.79 Å). B1 has 5 B (1 at 1.71 and 4 at 1.79 Å) and 4 La at 2.80 Å. B2 has 3 B (2 at 1.77 and 1 at 1.83 Å) and 6 La (4 at 2.96 and 2 at 3.13 Å). B3 has 5 B (1 at 1.77, 2 at 1.79 and 2 at 1.84 Å) and 4 La (2 at 2.84 and 2 at 2.90 Å).", "Formation energy: −0.595 eV per atom, from double hcp La (space group P6_3/mmc) and α-rhombohedral B (space group R-3m).", "Magnetism: no moments survive from a start with parallel spins.", "Band gap (vdW-DF3-opt2): none, as the valence and conduction bands overlap, by at least 0.61 eV. The density of states at the Fermi level, averaged over about 0.1 eV, is 0.12 per eV per atom."]}, "run_times": {"this_calculation": ["VASP, vdW-DF3-opt2 single point, 2 runs (20 atoms): 92 s (192 k-points) and 11 min (24 k-points, spin-polarised, light settings) on 32 vCPUs (AMD EPYC).", "The learned potential PET-OMat, finite-difference Hessian to precondition DFT's relaxation (20 atoms): 13 s on 4 vCPUs (AMD EPYC).", "VASP, vdW-DF3-opt2 relaxation (20 atoms, 80 k-points, 4 steps): 2.6 min on 32 vCPUs (AMD EPYC).", "VASP, vdW-DF3-opt2 single point with band energies (20 atoms, 192 k-points, bands at 302 k-points): 5.3 min on 32 vCPUs (AMD EPYC).", "Together these used 11 vCPU-hours."]}}